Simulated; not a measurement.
{"formula": "Sr2AcPaSb4", "space_group": "P2/m", "property": "orbital make-up of the electronic states", "method": {"name": "r²SCAN+rVV10, with Löwdin's projections of the states", "program": "our DFT code", "known_error": "In our tests on 61 crystals, our DFT code and VASP agreed within 0.05 eV on a centre and 1 point on a share nine times in ten, but another choice of orbitals often changes a share by 10 to 60% of itself, and typically moves a centre by 0.1 eV, or by 0.3 for an early metal's d and 0.7 for a metal's p."}, "notes": ["Our DFT code projects the states on free atoms' orbitals, made orthogonal by Löwdin's method, and our own script averages over energy, so counts and shares are approximate.", "A shell's centre is the mean energy of the middle 80% of its filled states, over all its element's atoms, and its marks are the means around their 10% and 90% points. Its count includes its share of the bonds, so a formally empty shell has one too.", "Energies are from the valence-band top, and states are counted down to −12 eV, or −17 for Ac 6d, Pa 6d, Sb 5s and Sb 5p. A shell may have gaps between its marks, so its centre is a mean and needn't be a level. Weight in a distant band can pull a mark far out, and the centre too.", "In reality the 5f states of Pa are much changed by spin–orbit coupling and by correlation, which are left out, so their figures are only a rough guide.", "The shares of the highest filled and the lowest empty state are means over any states that are degenerate with them. Those within 0.3 eV can differ, since a flatter band nearby can outweigh that state.", "The rest of the states lies in shells that aren't named, such as most elements' outer s, or in no orbital, as between the atoms. Most metals' empty p shells aren't projected on, so their neighbours' counts and shares take in part of that weight.", "The empty d shell of Sr is projected on for the shares, and not for the counts.", "The d shells of Sr, Ac and Pa are wide enough to take in part of the neighbours' states, so their weight in the filled states can be too high.", "The f shell of Ac is empty in the free atom, so its count is mixed in from other states, and its weight in the filled states depends much on the projection.", "These states are calculated without spin–orbit coupling, which would split Sb 5p, and could mix or swap the make-up of the band edges.", "The remaining notes are on the crystal's structure and ground state.", "Few compounds of Pa have been made, so a missing competing phase is likelier than usual.", "The ground state's two gaps alone don't show whether spin–orbit coupling has inverted the bands.", "With spin–orbit coupling a gap in r²SCAN+rVV10 is usually too narrow, unless the bands are inverted, so it needn't be nearer the real one than the gap without."], "caution": "The crystal's structure or ground state is in some doubt; see the notes after the results.", "structure": {"cell": {"a": 8.056, "b": 4.651, "c": 8.053, "beta": 109.3}, "sites": [["Sr", "1a", 0, 0, 0], ["Sr", "1e", 0.5, 0.5, 0], ["Ac", "1f", 0, 0.5, 0.5], ["Pa", "1g", 0.5, 0, 0.5], ["Sb", "2m", 0.2678, 0, 0.7345], ["Sb", "2n", 0.2773, 0.5, 0.2752]], "relaxed_in": "r²SCAN+rVV10", "starting_structure": "a calculated one from the Alexandria database"}, "values": {"filled_shells": {"Ac 6d": {"electrons_per_atom": 2.1, "centre_eV": null, "lower_mark_eV": null, "upper_mark_eV": -0.9}, "Ac 5f": {"electrons_per_atom": 0.4, "centre_eV": -2.36, "lower_mark_eV": -8.3, "upper_mark_eV": -0.5}, "Pa 6d": {"electrons_per_atom": 2.9, "centre_eV": null, "lower_mark_eV": null, "upper_mark_eV": -1.2}, "Pa 5f": {"electrons_per_atom": 1.6, "centre_eV": -0.91, "lower_mark_eV": -1.9, "upper_mark_eV": -0.5}, "Sb 5s": {"electrons_per_atom": 1.6, "centre_eV": -8.41, "lower_mark_eV": -8.9, "upper_mark_eV": -7.5}, "Sb 5p": {"electrons_per_atom": 4.0, "centre_eV": -1.57, "lower_mark_eV": -2.8, "upper_mark_eV": -0.7}}, "shares_within_0.3_eV_of_the_valence_band_top_percent": {"Sb 5p": 62, "Pa 5f": 17, "Sr 4d": 8, "Ac 5f": 5, "Ac 6d": 3, "Pa 6d": 2, "the rest": 2}, "shares_within_0.3_eV_of_the_conduction_band_bottom_percent": {"Pa 5f": 85, "Sr 4d": 5, "Pa 6d": 4, "Ac 6d": 3, "Sb 5p": 1, "the rest": 1}, "shares_of_the_highest_filled_state_percent": {"Sb 5p": 76, "Sr 4d": 12, "Ac 5f": 8, "Pa 6d": 2, "the rest": 3}, "shares_of_the_lowest_empty_state_percent": {"Pa 6d": 39, "Sr 4d": 37, "Ac 6d": 18, "Sb 5p": 2, "the rest": 3}}, "ground_state": {"method": "r²SCAN+rVV10", "program": "our DFT code", "energy_above_hull_meV_per_atom": 33, "magnetic_order": "none"}, "notes_on_the_results": {"notes": ["Part of Ac 6d lies far down, among the s bands, which pull its lower mark down to −8.4 eV, and can pull its centre too, which comes out at −2.47 eV, so neither is given as a value.", "Part of Pa 6d lies far down, among the s bands, which pull its lower mark down to −8.5 eV, and can pull its centre too, which comes out at −2.66 eV, so neither is given as a value.", "The remaining notes are on the crystal's structure and ground state.", "In r²SCAN+rVV10, a gap as narrow as this crystal's is often half the real one, or less."]}, "run_times": {"this_property": ["Our DFT code, r²SCAN+rVV10 single point with density of states, 2 runs (8 atoms, 112 k-points, 768-point k-mesh for the density of states): 53 to 57 s each on 16 vCPUs (Intel Xeon).", "Of these, the runs added for the analysis of the shells (methods run: r²SCAN+rVV10) used 15 vCPU-minutes.", "Of these, the runs added for the analysis of the band edges (methods run: r²SCAN+rVV10) used 14 vCPU-minutes.", "A calculation may also rest on runs that weren't added for it."]}}